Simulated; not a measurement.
{"material": "amorphous Sb₂₈Se₅₂S₂₀", "family": "selector and phase-change alloys", "design": {"base": "Se", "second": "S", "second_percent": 20, "third": "Sb", "third_percent": 28, "fourth": null, "fourth_percent": 0}, "nominal_atomic_percent": {"S": 20.0, "Sb": 28.0, "Se": 52.0}, "method": "One cell of this glass. A learned potential (a NEP) made a melt of about 100 atoms at 1400 K. The DFT code then cooled it on r²SCAN+rVV10's own forces, from 1200 to 300 K at 14 K/ps under 0.3 GPa, at Γ, with large-core PAW datasets, a cutoff of 300 eV, a smearing of 0.15 eV, steps of 7 fs and a loose convergence of the electrons. It then relaxed the atoms and the volume at 0 K, with its usual datasets. One cell's values scatter about the glass's. The load was chosen to bring six trial glasses near their measured densities when a learned potential cooled them. So fast a quench leaves more disorder than a real glass has, and the composition may really crystallise or unmix. The DFT code calculated the cells in r²SCAN+rVV10 at Γ, without spin. A cell counts as relaxed if no force is over 0.15 eV/Å. A learned potential proposes how the ions follow a strain or a field, and directions in which it slides are pinned. That can leave one cell's modulus a fifth too high. The moduli are Voigt's averages, an upper bound. Neighbours are counted within 0.4 Å of the sum of their covalent radii but not across four-membered rings, and their means are over the atoms. The mean bond length averages each kind of bond's median. The formation energy is from the elements' crystals, in the same build and at the same cutoff but on their own k-meshes, with no correction. The electrons' responses are plain r²SCAN's. ε∞ and the Born charges are by perturbation theory, on a shifted 2×2×2 mesh. The spectrum is the DFT code's, of independent electrons on a 2×2×2 mesh, with the empty bands raised by HSE06's shift. Tauc's line is fitted where α is 100,000 to 400,000 per cm. The index is at 1550 nm, from that spectrum alone. The index leaves out the defects' absorption, below the Tauc gap or under 0.25 eV in r²SCAN. From that cut up to the foot of the range of Tauc's fit, or to 0.2 eV above the cut if that is higher, ε₂ is capped by a curve of Tauc's form, (1 − cut/E)², which is scaled to meet the spectrum there, so that ε₂ falls to zero with no step. That shape is a choice. The cut, and the share of ε₂ that the cap keeps, are the whole glass's. A nearly gapless cell's index can be a fifth from the others'. In plain r²SCAN this cell's gap is 1.29 eV at Γ, but 1.15 eV on the spectrum's mesh, so a gap at Γ overstates its band gap.", "check_against_measurements": "None of these values has been checked against measurements.", "atoms_in_the_cell": {"S": 20, "Sb": 28, "Se": 52}, "density_g_per_cm3": 4.455, "youngs_modulus_gpa": null, "mean_coordination": 2.32, "mean_bond_length_angstrom": 2.507, "formation_energy_ev_per_atom": -0.101, "static_dielectric_constant": 13.419, "refractive_index": 2.803, "tauc_gap_ev": 1.663, "bulk_modulus_gpa": null, "shear_modulus_gpa": null, "electronic_dielectric_constant": 8.043, "hse06_gap_between_levels_at_gamma_ev": 1.745, "failures": [], "structure_relaxed_by_dft": {"cubic_cell_side_angstrom": 14.487, "positions_angstrom": {"S": [[8.889, 3.58, 3.168], [13.952, 11.816, 3.874], [12.133, 11.994, 13.311], [3.077, 12.154, 3.479], [7.006, 6.647, 3.2], [1.505, 11.789, 6.539], [9.372, 8.908, 8.245], [7.894, 13.371, 5.937], [11.693, 3.462, 6.018], [7.789, 11.045, 10.674], [9.885, 14.139, 0.06], [4.551, 8.871, 3.406], [3.522, 13.9, 13.073], [12.637, 0.923, 3.353], [9.963, 12.89, 3.134], [4.926, 2.603, 8.14], [14.353, 0.407, 12.21], [13.188, 2.374, 6.906], [0.726, 8.05, 7.136], [6.722, 1.731, 8.656]], "Sb": [[4.49, 1.406, 6.013], [3.207, 7.975, 6.996], [3.358, 12.695, 7.843], [13.349, 4.652, 12.657], [6.15, 5.278, 7.189], [9.487, 11.609, 5.14], [8.424, 7.859, 4.777], [9.63, 12.938, 12.396], [13.386, 12.949, 10.887], [0.828, 3.852, 6.997], [12.24, 2.644, 10.053], [1.427, 6.242, 3.858], [1.546, 12.52, 13.418], [1.518, 6.051, 10.025], [13.817, 7.426, 0.916], [13.092, 0.787, 14.286], [2.637, 1.626, 12.422], [8.527, 5.5, 1.637], [10.393, 0.516, 4.363], [6.31, 5.478, 12.649], [6.584, 9.084, 0.421], [5.883, 0.308, 10.531], [0.079, 10.288, 7.909], [9.668, 5.063, 8.329], [13.755, 14.059, 5.096], [7.908, 1.066, 0.428], [7.074, 9.068, 9.226], [12.393, 4.352, 3.76]], "Se": [[11.559, 2.742, 12.721], [8.146, 0.591, 11.656], [9.133, 8.543, 0.052], [11.956, 5.939, 14.427], [0.042, 2.897, 0.504], [9.882, 2.613, 9.062], [5.091, 3.009, 4.04], [6.364, 4.522, 0.584], [1.929, 1.593, 6.224], [0.028, 8.526, 13.118], [5.101, 2.341, 11.986], [6.771, 11.607, 14.001], [6.42, 7.867, 6.496], [12.365, 5.298, 10.26], [3.137, 5.649, 2.029], [13.438, 12.105, 1.779], [11.917, 8.787, 2.132], [2.267, 2.175, 0.525], [5.934, 11.472, 11.833], [3.22, 10.056, 4.618], [5.714, 8.028, 12.728], [4.331, 11.999, 1.769], [8.369, 4.395, 6.163], [0.439, 3.824, 3.933], [2.99, 10.773, 0.194], [10.518, 10.639, 8.996], [1.988, 14.036, 9.639], [7.774, 12.669, 8.059], [12.255, 9.698, 10.349], [9.29, 7.83, 12.306], [3.366, 7.971, 1.681], [3.918, 6.805, 9.229], [1.552, 3.522, 9.564], [11.537, 13.748, 6.419], [6.998, 14.432, 2.652], [3.645, 10.492, 9.186], [3.147, 5.646, 5.732], [9.904, 2.356, 1.614], [11.09, 14.008, 10.417], [12.19, 6.511, 5.239], [12.893, 8.587, 4.25], [4.937, 1.132, 2.614], [0.629, 13.723, 1.141], [11.585, 9.96, 12.62], [1.453, 10.295, 10.107], [6.326, 10.88, 7.445], [7.329, 5.529, 9.475], [2.36, 5.6, 12.451], [2.311, 7.878, 13.1], [8.963, 5.528, 12.475], [7.899, 10.124, 3.644], [14.329, 14.175, 8.695]]}}, "notes_on_the_results": {"why_null": "Values of youngs_modulus_gpa, bulk_modulus_gpa and shear_modulus_gpa that aren't known to be sound are left out."}, "run_times": ["melt and quench on a learned NEP in LAMMPS, and an anneal on PET-MAD-S 1.6, of which only 4 hot melts are used here, 6 runs (100 atoms): 954 to 1,348 s each on 4 vCPUs (AMD EPYC).", "r²SCAN+rVV10 dynamics in the DFT code, for one of a quench's four stages, 16 runs (100 atoms): 227 to 388 s each on one H100.", "r²SCAN+rVV10 relaxation, 4 runs (100 atoms): 76 to 147 s each on 8 vCPUs (AMD EPYC).", "r²SCAN optical spectrum and HSE06 levels in the DFT code, 4 runs (100 atoms): 124 to 379 s each on 16 vCPUs (AMD EPYC, Intel Xeon).", "r²SCAN+rVV10 elastic constants in the DFT code, with the ions' moves proposed by the learned potential PET-MAD-S 1.6, 4 runs (100 atoms): 248 to 333 s each on 16 vCPUs (AMD EPYC, Intel Xeon).", "r²SCAN response to a field in the DFT code, 4 runs (100 atoms): 19 to 20 s each on one H100.", "r²SCAN+rVV10 force constants in the DFT code, along moves proposed by the learned potential PET-MAD-S 1.6, 4 runs (100 atoms): 120 to 163 s each on 16 vCPUs (AMD EPYC)."]}